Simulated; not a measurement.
{"formula": "C8H6Cl2O4", "space_group": "Pnma", "property": "point defect", "of": {"defect": "S on O's site", "site": ["O", "8d", 0.099, 0.0971, 0.1185]}, "method": {"name": "r²SCAN+rVV10 supercell at one k-point, searched from several starting structures in PBEsol, relaxed in VASP, given its energies by single points in our DFT code, corrected for its size, and set against HSE06's band edges", "program": "VASP 6.6.1 for the supercells' structures, with our DFT code for their energies, our DFT code for the band edges and the permittivity, and pydefect 0.10.1 for the correction", "known_error": "This sort of defect wasn't checked systematically, but donors' levels deeper than 0.1 eV were 0.4 eV from measured ones on average, and anion vacancies' 0.6 eV; formation energies were 0.5 eV off for Schottky and Frenkel pairs, nearly all in halides, and a like calculation of neutral oxygen vacancies was 0.8 eV off. All those tests but the oxygen vacancies' had VASP's energies for the supercells, and not our DFT code's. The cells weren't relaxed again in our DFT code, which would usually change the energies only slightly."}, "notes": ["Charges from +2 to −2 were calculated, in a supercell of 160 atoms whose images lie 10.8 Å apart. There, at one mean-value k-point, away from Γ, VASP relaxed 17 defect structures with PBEsol, and then, with r²SCAN+rVV10, the best at each charge that the defect held. A relaxation stops, often at its first step in the second functional, once it is predicted to gain under 4 meV more in the first or 8 meV in the second, and that gain is counted. One that runs out of steps may have up to 50 meV left. The size correction (after Kumagai and Oba) uses a static permittivity of 3.5 to 4.0 by axis. Of three sites it is on the one that is lowest at a charge of 0, by 0.83 and 0.90 eV in PBEsol. Its other charges were started only there, and on another site its levels may differ.", "An electron that might trap itself beside it wasn't sought. Only the nearest neighbours are listed, so longer bonds may be left out."], "caution": "Some of these results are doubtful; see the notes after them.", "structure": {"cell": {"a": 9.891, "b": 15.994, "c": 5.403}, "sites": [["C", "4c", 0.1103, 0.25, 0.1661], ["C", "4c", 0.2841, 0.25, 0.7395], ["C", "8d", 0.0112, 0.59, 0.7069], ["C", "8d", 0.1429, 0.1701, 0.036], ["C", "8d", 0.2312, 0.1719, 0.8436], ["H", "8d", 0.0261, 0.0997, 0.48], ["H", "8d", 0.0478, 0.5265, 0.7313], ["H", "8d", 0.0904, 0.6346, 0.7514], ["O", "4c", 0.0667, 0.25, 0.3763], ["O", "4c", 0.3648, 0.25, 0.567], ["O", "8d", 0.099, 0.0971, 0.1185], ["Cl", "8d", 0.2163, 0.5804, 0.2094]], "relaxed_in": "r²SCAN+rVV10", "starting_structure": "a measured one from the Crystallography Open Database"}, "values": {"host_band_gap_eV": 1.91, "stable_charges": [0], "transition_levels": [], "formation_energy_with_fermi_level_at_valence_band_top_eV": {"0": -0.38}, "formation_energy_with_fermi_level_in_mid_gap_eV": -0.38, "growth_for_these_energies": {"chemical_potentials_from_elements_at_0_K_eV": {"S": 0.0, "O": -2.08}, "in_equilibrium_with": ["the phases into which the crystal would decompose, in its place", "elemental C", "elemental S", "solid CO₂ from the Materials Project", "solid (H₃O)Cl from the Materials Project", "solid (H₃O)Cl·2H₂O from the Materials Project"]}}, "ground_state": {"method": "r²SCAN+rVV10", "program": "our DFT code", "energy_above_hull_meV_per_atom": 367, "magnetic_order": "none"}, "notes_on_the_results": {"notes": ["Its formation energy is below zero at every Fermi level, so either the crystal takes up this defect in bulk, or a competing phase that would limit it isn't listed.", "Aligned by the mean electrostatic potential, HSE06's valence-band top lies 0.48 eV below r²SCAN+rVV10's, and its conduction-band bottom 0.36 eV above r²SCAN+rVV10's, whose gap is 1.08 eV with the supercell's settings. Unless it is said below, a deep level stays put while those edges move, so its depth changes by that edge's shift.", "The formation energies and levels are from single points in our DFT code with r²SCAN+rVV10, at the same k-point, on the structures that VASP relaxed: the perfect cell's and the defect's at a charge of 0. The elements' energies are our DFT code's too, as the chemical potentials are. The structures, the spins and the orbitals that decide which states count are VASP's. So are r²SCAN's own gap and band edges above.", "The defect is neutral at every Fermi level, with no level in the gap.", "At a charge of 0, it has 2 C at 1.71 to 1.78 Å, where O had 2 C at 1.32 to 1.45 Å, and lies 0.3 Å off the site.", "By these energies the crystal can't form from Cl₂, H₂ and O₂ at 1000 K and 1 bar (−1.20 eV for Cl, −0.71 eV for H and −1.10 eV for O), so, of the growths that its competing phases allow, the one that needs the least of those gases is taken, whether or not it is the best. These energies put the crystal 367 meV per atom above its competing phases of other formulas, so it is taken as level with them, which narrows the chemical potentials' range or fixes them.", "No growth is in equilibrium with so unstable a crystal. Its own atoms' chemical potentials are on average 0.37 eV higher than those that are used, and one element's may be many times that, which would shift the formation energies, but not the levels. The supercell's shape and volume were held, and the strain around this S reaches its images, so the formation energies may be too high or too low.", "The remaining notes are on the crystal's structure and ground state.", "Its volume ends 6% smaller than in the measured structure from which it began. The calculation leaves out thermal and zero-point expansion.", "In our tests on crystals of molecules, so narrow a gap in r²SCAN+rVV10 was typically 25 to 40% narrower than HSE06's, which may itself be too narrow."]}, "run_times": {"this_property": ["Our DFT code, r²SCAN single point, 2 runs (80 atoms): 6 s (12 k-points) and 40 s (48 k-points) on 16 vCPUs.", "Our DFT code, r²SCAN single point with band energies, 4 runs (80 atoms): from 13 s (30 k-points, bands at 4 k-points) to 50 s (12 k-points, bands at 39 k-points) on 16 vCPUs, summing to 92 s.", "Our DFT code, HSE06 single point with band energies (80 atoms, 8 k-points, bands at 1 k-point): 2.1 min on 32 vCPUs (Intel Xeon).", "Our DFT code, r²SCAN DFPT Γ-point phonons, permittivity and Born charges with their ground state (80 atoms, 24 k-points, further k-points of its own for the field's response): 24 min on 16 vCPUs (Intel Xeon).", "pydefect, finite-size charge corrections, 12 runs: 2 to 4 s each on 4 vCPUs (Intel Xeon), summing to 30 s.", "Our DFT code, r²SCAN+rVV10 single point, 2 runs (160 atoms, 1 k-point): 34 s to 1.8 min each on 4 vCPUs (Intel Xeon).", "Our DFT code, r²SCAN+rVV10 single point with band energies (80 atoms, 30 k-points, bands at 4 k-points): 96 s on 4 vCPUs (Intel Xeon).", "Its runs, timed or not, include those on the perfect crystal, and any on an element, but not those behind its hull of competing phases."]}}